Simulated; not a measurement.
{"formula": "Cd4SiSe6", "space_group": "Cc", "property": "Bader charges", "method": {"name": "r²SCAN+rVV10, with Bader's analysis of the density", "program": "our DFT code", "known_error": "In our tests on over 100 crystals, our DFT code's and VASP's mean charges of an element differed by 0.01 e in the median, and by about 0.3 e at most, in perchlorates, where our DFT code's match a calculation with all the electrons."}, "notes": ["Sites are numbered by element in the order of the structure's list, and are given only where an element's atoms differ by 0.05 e or more.", "A Bader charge is not an oxidation state: in a salt it's usually smaller, and in an alloy it also counts how the atoms share the space.", "Our own script averages the atoms' charges, and gives any maximum of the density on a bond between two like atoms of a non-metal or metalloid to those atoms.", "The remaining notes are on the crystal's structure and ground state.", "The gap in r²SCAN+rVV10 is typically 20 to 30% too narrow, by our tests."], "values": {"mean_charges_e": {"Cd": 0.84, "Si": 2.3, "Se": -0.94}, "charges_of_unlike_sites_e": {"Se1": -0.99, "Se2": -1.02, "Se3": -1.04, "Se4": -0.78, "Se5": -1.03, "Se6": -0.78}, "mean_basin_volumes_Å3": {"Cd": 20.6, "Si": 7.7, "Se": 32.7}}, "structure": {"cell": {"a": 12.868, "b": 7.376, "c": 12.842, "beta": 110.08}, "sites": [["Cd", "4a", 0, 0.0718, 0], ["Cd", "4a", 0.1314, 0.2995, 0.343], ["Cd", "4a", 0.315, 0.3914, 0.6943], ["Cd", "4a", 0.3414, 0.105, 0.0091], ["Si", "4a", 0.0663, 0.2336, 0.7569], ["Se", "4a", 0.1071, 0.4797, 0.6708], ["Se", "4a", 0.1421, 0.2791, 0.9423], ["Se", "4a", 0.1416, 0.0119, 0.2066], ["Se", "4a", 0.3216, 0.2507, 0.5074], ["Se", "4a", 0.3806, 0.2555, 0.2102], ["Se", "4a", 0.4465, 0.2654, 0.8866]], "relaxed_in": "r²SCAN+rVV10", "starting_structure": "a measured one from the Crystallography Open Database"}, "ground_state": {"method": "r²SCAN+rVV10", "program": "our DFT code", "energy_above_hull_meV_per_atom": 0, "magnetic_order": "none"}, "run_times": {"this_property": ["Our DFT code, r²SCAN+rVV10 single point with Bader charges (22 atoms, 64 k-points): 35 s on 16 vCPUs (AMD EPYC)."]}}